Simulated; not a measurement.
{"formula": "K2ZnGe2O6", "space_group": "C222_1", "property": "lattice thermal conductivity", "of": {"temperature_K": 300}, "method": {"name": "the phonons' Boltzmann equation with three-phonon, four-phonon and isotope scattering, and wave-like tunnelling between branches, on forces from r²SCAN", "program": "The DFT code, phono3py 4.13 and FourPhonon 1.3, with our own scripts for the force constants", "known_error": "In our test of r²SCAN near 300 K on 7 crystals with such strongly damped phonons, it was typically a factor of 1.4 from the measured value, and mostly too low."}, "notes": ["The crystal is taken as perfectly ordered, and any mixing of its elements on one kind of site, as in a solid solution, would usually lower the conductivity, and greatly if their masses differ widely.", "The conductivity is a mean over directions, for the perfect lattice as it is at 0 K, whether or not that survives to this temperature.", "The force constants were fitted to the forces in 70 randomly displaced supercells, with Born charges found by perturbation theory with r²SCAN.", "The strongest bonds set the cubic forces' share, which says little of a loosely held atom.", "The carriers' medians are weighted by the heat that each mode carries, and that of the free path needn't be the product of the other two. These medians follow whichever modes still carry the heat, so more scattering can raise them.", "Branches are counted from the lowest at each wavevector.", "The phonons' mesh has 350 wavevectors, and a listed mode's share of the heat is that of all its equivalent wavevectors together. The modes nearest Γ also stand for the longer waves that the mesh misses, so their shares, and those of the lowest frequencies, depend on the mesh. The four-phonon rates are sampled at random, so the lifetime and share of a mode that is scattered mostly that way can be far off.", "Tunnelling between branches is in the conductivity, and is left out of the shares of the heat and of the medians.", "An element's sites are numbered in the order in which the structure lists them.", "Wavevectors q are in the reciprocal axes of the conventional cell.", "The remaining notes are on the crystal's structure and ground state.", "The gap in r²SCAN is typically 20 to 30% too narrow, by our tests."], "caution": "Some of these results are doubtful; see the notes after them.", "values": {"conductivity_W_per_m_K": 0.94, "conductivity_by_axis_W_per_m_K": {"a": 0.82, "b": 0.85, "c": 1.2}, "isotopically_pure_conductivity_W_per_m_K": 0.95, "conductivity_in_100_nm_grains_W_per_m_K": 0.89, "conductivity_by_axis_within_one_100_nm_grain_W_per_m_K": {"a": 0.76, "b": 0.81, "c": 1.1}, "frequency_below_which_heat_is_carried_in_100_nm_grains_cm-1": {"50%": 55, "90%": 289}, "percent_of_heat_by_the_lowest_three_branches_in_100_nm_grains": 47, "lattice_thermal_diffusivity_mm2_per_s": 0.45, "isochoric_heat_capacity_MJ_per_m3_K": 2.1, "heat_carriers": {"median_free_path_nm": 3.2, "median_speed_km_per_s": 1.9, "median_lifetime_ps": 1.8, "percent_of_heat_capacity_that_carries_half_the_heat": 1.5}, "frequency_below_which_heat_is_carried_cm-1": {"50%": 48, "90%": 279}, "percent_of_heat_by_frequency_cm-1": {"0 to 50": 51, "50 to 100": 19, "100 to 150": 8, "150 to 200": 6, "200 to 250": 4, "250 to 300": 3, "300 to 350": 3, "350 to 400": 0, "400 to 450": 2, "over 450": 5}, "percent_of_heat_by_branch": {"1": 19, "2": 20, "3": 12, "4": 7, "5": 3, "6": 3, "7 to 66": 36}, "modes_that_carry_the_most_heat": [{"branch": 2, "at": "q = (0, 0, 1/5)", "equivalent_wavevectors": 2, "frequency_cm-1": 18, "speed_km_per_s": 2.8, "lifetime_ps": 25, "percent_of_heat": 4.0}, {"branch": 2, "at": "q = (1/7, 0, 0)", "equivalent_wavevectors": 2, "frequency_cm-1": 22, "speed_km_per_s": 2.8, "lifetime_ps": 16, "percent_of_heat": 3.2}, {"branch": 3, "at": "q = (0, 1/5, 0)", "equivalent_wavevectors": 2, "frequency_cm-1": 33, "speed_km_per_s": 4.8, "lifetime_ps": 4.8, "percent_of_heat": 2.5}, {"branch": 1, "at": "q = (1/7, 1/5, 0)", "equivalent_wavevectors": 4, "frequency_cm-1": 23, "speed_km_per_s": 2.2, "lifetime_ps": 12, "percent_of_heat": 2.5}, {"branch": 2, "at": "q = (1/7, 1/5, 1/5)", "equivalent_wavevectors": 8, "frequency_cm-1": 33, "speed_km_per_s": 2.6, "lifetime_ps": 4.4, "percent_of_heat": 2.2}, {"branch": 1, "at": "q = (1/7, 1/5, 1/5)", "equivalent_wavevectors": 8, "frequency_cm-1": 25, "speed_km_per_s": 2.0, "lifetime_ps": 7.0, "percent_of_heat": 2.0}, {"branch": 2, "at": "q = (0, 1/5, 1/5)", "equivalent_wavevectors": 4, "frequency_cm-1": 28, "speed_km_per_s": 2.9, "lifetime_ps": 5.9, "percent_of_heat": 1.9}, {"branch": 2, "at": "q = (1/7, 0, 1/5)", "equivalent_wavevectors": 4, "frequency_cm-1": 24, "speed_km_per_s": 2.3, "lifetime_ps": 8.4, "percent_of_heat": 1.8}], "heat_capacity_weighted_anharmonic_linewidth_percent_of_frequency": 5.1, "cubic_forces_at_classical_thermal_displacements_percent_of_harmonic": 17, "four_phonon_percent_of_heat_carrying_phonons_scattering": 28, "tunnelling_percent_of_conductivity": 41}, "structure": {"cell": {"a": 6.376, "b": 9.806, "c": 10.825}, "sites": [["K", "8c", 0.111, 0.1739, 0.0764], ["Zn", "4b", 0, 0.7989, 0.25], ["Ge", "8c", 0.1596, 0.4907, 0.8606], ["O", "4a", 0.5057, 0, 0], ["O", "4b", 0, 0.426, 0.25], ["O", "8c", 0.1199, 0.0918, 0.6178], ["O", "8c", 0.2121, 0.3232, 0.8224]], "relaxed_in": "r²SCAN", "starting_structure": "a calculated one from the Materials Project"}, "ground_state": {"method": "r²SCAN", "program": "dft", "energy_above_hull_meV_per_atom": 0, "magnetic_order": "none"}, "notes_on_the_results": {"notes": ["The conductivity would be 28% higher without four-phonon scattering, and unchanged in the relaxation-time approximation.", "Our own correction for the longest sound waves, which phono3py's mesh samples poorly, gives 8% of the conductivity.", "The grains' walls are taken to scatter every phonon. The conductivity in grains includes 0.39 W/(m K) of tunnelling, which was calculated again with the walls' scattering added to the modes' widths. The values by axis within one grain include tunnelling.", "Tunnelling isn't calculated again for the mean values without four-phonon scattering and with one isotope of each element, but is held at 0.39 W/(m K).", "By the fitted force constants, the lowest optical mode at Γ is 29 cm⁻¹, with 38% of its kinetic energy on O (22% on O2), 30% on Ge, 18% on K and 14% on Zn; and the lowest mode of the waves that double the cell, at q = (0, 0, 1/2), is 30 cm⁻¹, with 34% of its kinetic energy on Ge, 28% on O (10% on O4), 22% on K and 17% on Zn. Under 40 cm⁻¹ the fit can be off by tens of cm⁻¹, and can hide a weak instability. A mode can be low because its atoms are heavy, so these shares needn't show which atom is held most loosely.", "At 300 K its phonons are strongly damped. Heat then also shifts their frequencies, which is left out, and can change the value by a third or more.", "A separate calculation of its harmonic spectrum, by frozen waves, found no imaginary mode at its own wavevectors."]}, "run_times": {"this_property": ["Drawing of randomly displaced supercells: 2 s on 4 vCPUs (AMD EPYC).", "r²SCAN single point, 60 runs: from 9 s (66 atoms, 4 k-points) to 34 s (110 atoms, 6 k-points) on 16 vCPUs (AMD EPYC), summing to 17 min.", "r²SCAN single point, 14 runs: from 16 s (88 atoms, 1 k-point) to 31 s (88 atoms, 2 k-points) on 4 vCPUs (AMD EPYC), summing to 5.5 min.", "r²SCAN DFPT permittivity and Born charges with their ground state (22 atoms, 32 k-points, further k-points of its own for the field's response): 32 s on 16 vCPUs (AMD EPYC).", "phono3py and FourPhonon, phonon Boltzmann transport with three-phonon scattering and randomly sampled four-phonon processes, after a fit of force constants to given forces (22 atoms, 350 three-phonon q-points): 8.2 min on 16 vCPUs (AMD EPYC).", "Together these used 7.2 vCPU-hours."]}}